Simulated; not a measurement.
{"material": "amorphous ZrO₂", "defect": "interstitial Cu", "method": "These results are calculated by density functional theory, in the hybrid HSE06 unless a key names another functional. The film is modelled by 6 periodic cells, with no surface, which were chosen from 12 for a low energy and a wide gap. First the learned potential PET-MAD-S 1.6 quenched them from the melt at about 70 K/ps, with springs to keep hot anions from pairing. r²SCAN then aged each by keeping whichever of over 100 local disturbances lowered it, and r²SCAN+rVV10 relaxed it to zero stress. Plain r²SCAN then relaxed its atoms once more. Each site is a random hollow of a cell. The film only relaxes about the defect, and isn't melted or annealed with it, so an impurity that was there during growth may be bonded otherwise. The search can move the defect by a bond or more, and to another place at each charge. Our plane-wave PAW DFT code relaxed each charge at fixed volume and spin, first in r²SCAN (500 eV) from distorted starts and from the neighbouring charges' structures, and then in HSE06 (450 eV) from the best of those, at Γ. Spin–orbit coupling and zero-point motion are left out. Charged cells have Kumagai and Oba's correction, and vertical levels that of Gake et al., both in our own code, with the film's dielectric constants from perturbation theory in r²SCAN, at Γ in one to three of its cells.", "known_error": "In our tests, mostly on vacancies, H and main-group guests in oxides and nitrides, a site's thermodynamic level in HSE06 moved by 0.05 eV in VASP at the same structures (root mean square), by 0.2 in a cell four times as large, and by 0.2 with 60% more starts, which moved a mean of six sites by 0.1. Most hardly moved, and a few by 1 eV or more. Those starts moved HSE06's vertical levels by 0.4 eV, and formation energies in both HSE06 and r²SCAN by 0.2, apart from two sites in Si₃N₄. Where we compared them, HSE06's gaps of such cells lay from about 1.5 eV under measured ones (SiO₂ and AlN) to about 1 over (Nb₂O₅), so whether a level near an edge is in a real film's gap isn't settled.", "check_against_measurements": "In HSE06, eleven vertical levels in amorphous oxides were 0.9 eV from measured absorption, photoemission and detrapping energies (root mean square), which misses our bar of 0.6, though an absorption also has the attraction that these leave out. The error in a change was 1.2 eV, against 2.1 for predicting none. HSE06's thermodynamic levels in two silicate glasses failed against redox potentials in melts: under 80% of pairs were in order, and changes were worse than predicting none. A melt compensates each charge and these cells don't, and the errors follow the defect's charge, by about 1 eV for each unit.", "definitions": "A level is the Fermi level at which two relaxed charges are equal in energy, whatever barrier lies between them. A vertical level keeps the atoms of its first charge, and has no attraction between electron and hole. Each method's edges are its own highest filled and lowest empty levels of the same cell with nothing added. They can be tail states, and they and the film's own traps can lie on the miscoordinated atoms that a fast quench leaves. U is the level at which a charge gains an electron less that at which it loses one. It is given only at sites where every carrier is on or beside the defect, and the spin on the Cu changes in both steps with no bond between anions made or broken, so its mean needn't be the difference of the mean levels. A carrier counts as spread if under about half of it lies in a sphere of 15 atoms' volume. So small a cell can't hold a shallow, hydrogen-like state. A state with no unpaired electron is spin-restricted. Each method has its own state of each charge, which is the lowest that it found, except that one with a spread carrier has to be 0.7 eV lower to count, and one with a carrier trapped elsewhere 0.5 eV. Charges that weren't tried can be lower, as the film itself can trap further carriers. A bond is any contact within 0.45 Å of the covalent radii's sum that no third atom bridges at over 80°. Formation energies have the Fermi level at the method's own valence edge, and exchange atoms with fcc Cu. They leave out what the glass itself gained, where undoing the defect shows a gain. If the Cu held all the change, its formal valence would be the charge. An atom's spin or share is that in its Voronoi cell.", "charges_tried": ["+3", "+2", "+1", "0", "−1"], "site": "5 of 6", "place_angstrom": [10.37, 1.2, 6.34], "the_host_cells_atoms_by_number_of_bonds_in_r2scan": {"O": {"2": 2, "3": 42, "4": 27, "5": 1}, "Zr": {"5": 1, "6": 13, "7": 16, "8": 6}}, "structure_before_relaxing_made_from_the_r2scan_host": {"lattice_angstrom": [[11.204, 0.225, 0.148], [0.222, 10.818, -0.21], [0.147, -0.21, 11.094]], "positions_angstrom": {"O1": [10.89, 10.2, 6.5], "O2": [0.36, 4.47, 8.98], "O3": [2.7, 1.7, 4.26], "O4": [1.97, 10.28, 7.81], "O5": [10.08, 2.82, 10.54], "O6": [5.48, 2.83, 4.78], "O7": [5.04, 0.45, 3.21], "O8": [6.17, 8.89, 4.09], "O9": [1.92, 9.09, 10.5], "O10": [4.14, 3.15, 9.76], "O11": [0.84, 1.11, 2.37], "O12": [7.77, 1.85, 2.73], "O13": [2.63, 1.55, 0.39], "O14": [1.19, 3.8, 0.32], "O15": [4.67, 7.08, 9.78], "O16": [3.24, 2.9, 6.46], "O17": [1.28, 7.68, 4.29], "O18": [2.52, 5.21, 7.84], "O19": [7.47, 0.06, 6.06], "O20": [2.7, 5.44, 1.47], "O21": [10.28, 1.81, 4.56], "O22": [6.87, 7.38, 0.7], "O23": [0.3, 4.13, 6.04], "O24": [10.19, 2.56, 7.76], "O25": [10.8, 9.93, 1.43], "O26": [4.38, 7.54, 1.71], "O27": [7.12, 6.85, 3.22], "O28": [11.03, 7.25, 10.78], "O29": [4.79, 0.23, 5.97], "O30": [9.69, 4.94, 4.52], "O31": [9.7, 10.87, 9.05], "O32": [9.7, 5.46, 0.85], "O33": [10.07, 2.91, 2.05], "O34": [9.14, 7.84, 1.9], "O35": [2.51, 10.11, 5.38], "O36": [2.15, 5.13, 4.26], "O37": [9.0, 8.88, 10.55], "O38": [9.23, 0.97, 0.76], "O39": [6.36, 2.26, 7.9], "O40": [8.51, 8.19, 6.68], "O41": [6.8, 10.05, 9.03], "O42": [8.43, 10.26, 3.4], "O43": [9.81, 7.74, 4.38], "O44": [4.18, 0.34, 8.48], "O45": [7.2, 5.64, 5.64], "O46": [0.42, 6.78, 6.59], "O47": [3.89, 7.79, 4.62], "O48": [4.35, 9.53, 10.66], "O49": [1.83, 1.82, 8.64], "O50": [10.95, 10.18, 3.94], "O51": [1.6, 7.66, 1.62], "O52": [2.91, 10.03, 2.82], "O53": [8.48, 4.42, 7.31], "O54": [7.82, 2.66, 5.45], "O55": [4.72, 5.53, 3.45], "O56": [4.66, 5.13, 5.95], "O57": [5.74, 7.42, 6.9], "O58": [7.32, 7.23, 9.29], "O59": [0.99, 1.46, 6.32], "O60": [2.79, 7.69, 7.61], "O61": [0.53, 0.34, 10.2], "O62": [7.14, 1.96, 10.75], "O63": [0.31, 8.46, 8.47], "O64": [6.81, 9.99, 0.74], "O65": [9.6, 6.25, 8.82], "O66": [7.54, 4.67, 2.09], "O67": [2.15, 6.25, 10.26], "O68": [5.98, 4.94, 8.21], "O69": [3.77, 3.03, 2.38], "O70": [11.19, 6.23, 2.79], "O71": [7.97, 4.44, 10.28], "O72": [5.27, 4.54, 0.44], "Zr73": [6.42, 3.89, 6.37], "Zr74": [3.07, 7.94, 0.08], "Zr75": [6.74, 1.24, 4.27], "Zr76": [5.82, 5.89, 1.76], "Zr77": [6.13, 8.51, 10.31], "Zr78": [9.62, 4.12, 9.04], "Zr79": [8.42, 3.24, 0.89], "Zr80": [3.2, 1.03, 2.34], "Zr81": [0.26, 2.06, 0.53], "Zr82": [7.96, 0.06, 10.62], "Zr83": [11.11, 0.8, 8.26], "Zr84": [11.08, 8.49, 2.81], "Zr85": [0.84, 6.49, 8.65], "Zr86": [8.92, 6.85, 10.73], "Zr87": [10.99, 9.47, 10.43], "Zr88": [6.07, 3.49, 9.68], "Zr89": [9.68, 0.8, 2.75], "Zr90": [4.27, 6.28, 7.85], "Zr91": [3.67, 3.69, 4.51], "Zr92": [6.09, 0.3, 7.6], "Zr93": [0.67, 5.75, 0.69], "Zr94": [7.34, 8.83, 2.36], "Zr95": [0.93, 0.61, 4.47], "Zr96": [1.55, 3.49, 7.53], "Zr97": [9.26, 9.5, 5.44], "Zr98": [7.84, 6.55, 7.5], "Zr99": [3.29, 3.73, 0.51], "Zr100": [2.96, 0.88, 6.88], "Zr101": [2.69, -0.08, 9.9], "Zr102": [9.7, 3.31, 5.79], "Zr103": [1.42, 8.63, 6.53], "Zr104": [9.01, 5.92, 2.86], "Zr105": [5.75, 6.85, 4.9], "Zr106": [2.85, 6.77, 3.14], "Zr107": [4.32, 9.78, 4.24], "Zr108": [0.25, 5.83, 4.84], "Cu109": [10.37, 1.2, 6.34]}}, "gap_in_hse06_ev": 5.26, "gap_in_r2scan_ev": 4.09, "levels": [{"charges": "+3/+2", "above_valence_edge_in_hse06_ev": 0.34, "below_conduction_edge_in_hse06_ev": 4.92, "above_valence_edge_in_r2scan_ev": 0.09}, {"charges": "+2/+1", "above_valence_edge_in_hse06_ev": 2.21, "below_conduction_edge_in_hse06_ev": 3.05, "above_valence_edge_in_r2scan_ev": 1.34}, {"charges": "+1/0", "above_valence_edge_in_hse06_ev": 4.56, "below_conduction_edge_in_hse06_ev": 0.7, "above_valence_edge_in_r2scan_ev": 3.84}, {"charges": "0/−1", "above_valence_edge_in_hse06_ev": 3.88, "below_conduction_edge_in_hse06_ev": 1.38, "above_valence_edge_in_r2scan_ev": 2.97}, {"charges": "+1/−1", "above_valence_edge_in_hse06_ev": 4.22, "below_conduction_edge_in_hse06_ev": 1.04, "above_valence_edge_in_r2scan_ev": 3.41}], "vertical_levels": [{"from_charge": "+3", "to_charge": "+2", "above_valence_edge_in_hse06_ev": 1.48, "below_conduction_edge_in_hse06_ev": 3.78}, {"from_charge": "+2", "to_charge": "+1", "above_valence_edge_in_hse06_ev": 3.7, "below_conduction_edge_in_hse06_ev": 1.56}, {"from_charge": "+1", "to_charge": "+2", "above_valence_edge_in_hse06_ev": 0.79, "below_conduction_edge_in_hse06_ev": 4.47}, {"from_charge": "0", "to_charge": "+1", "above_valence_edge_in_hse06_ev": 2.95, "below_conduction_edge_in_hse06_ev": 2.31}, {"from_charge": "0", "to_charge": "−1", "above_valence_edge_in_hse06_ev": 5.03, "below_conduction_edge_in_hse06_ev": 0.23}, {"from_charge": "−1", "to_charge": "0", "above_valence_edge_in_hse06_ev": 2.53, "below_conduction_edge_in_hse06_ev": 2.73}], "u_by_charge_in_hse06_ev": {"+2": 1.87, "+1": 2.35, "0": -0.68}, "states_in_hse06": [{"charge": "+3", "unpaired_electrons": 0, "carriers": "on or beside the defect", "lowest_of_the_charges_tried_at_fermi_levels": "below 0.34 eV", "formation_energy_in_r2scan_ev": -2.64, "correction_included_in_hse06_ev": 1.1, "bonds_of_the_added_Cu": "O at 1.84, O at 1.86, O at 1.89, O at 1.90, O at 2.25 Å", "other_minima": [{"uncorrected_energy_over_this_in_hse06_ev": 0.01, "unpaired_electrons": 2}], "unpaired_electrons_tried_in_either_method": [0, 2], "starts": {"HSE06": 2, "r²SCAN": 31}, "largest_force_ev_per_angstrom": 0.018, "relaxed_positions_of_atoms_that_moved_over_0.15_angstrom": {"O6": [5.62, 2.92, 4.83], "O10": [4.12, 3.33, 9.69], "O11": [0.94, 1.21, 2.31], "O12": [7.76, 1.83, 2.95], "O19": [7.43, 0.07, 6.33], "O21": [10.37, 1.89, 4.47], "O24": [9.91, 2.43, 7.64], "O29": [4.82, 0.05, 5.92], "O31": [9.17, 11.27, 8.53], "O37": [9.11, 9.0, 10.42], "O38": [9.03, 0.95, 0.74], "O39": [6.52, 2.59, 7.96], "O40": [8.09, 8.42, 6.73], "O41": [6.68, 9.87, 9.09], "O42": [8.4, 10.25, 3.57], "O44": [4.18, -0.08, 8.36], "O45": [7.18, 5.84, 5.78], "O53": [8.58, 4.53, 7.23], "O54": [7.94, 2.41, 5.78], "O57": [5.49, 7.84, 6.87], "O61": [0.36, 0.3, 10.1], "O68": [6.08, 5.19, 8.22], "Zr73": [6.46, 3.98, 6.49], "Zr75": [6.61, 1.19, 4.36], "Zr77": [6.07, 8.45, 10.46], "Zr82": [7.82, 0.1, 10.53], "Zr87": [11.1, 9.4, 10.56], "Zr92": [5.93, -1.05, 7.37], "Zr96": [1.71, 3.48, 7.54], "Zr102": [9.83, 3.38, 5.67], "Cu109": [8.33, 1.42, 7.3]}}, {"charge": "+2", "unpaired_electrons": 1, "carriers": "on or beside the defect", "lowest_of_the_charges_tried_at_fermi_levels": "above 0.34 eV and below 2.21 eV", "formation_energy_in_r2scan_ev": -2.55, "correction_included_in_hse06_ev": 0.6, "bonds_of_the_added_Cu": "O at 1.96, O at 2.01, O at 2.03, O at 2.11, O at 2.12 Å", "atoms_with_most_spin": [{"atom": "Cu109", "spin": 0.73}], "other_minima": [{"uncorrected_energy_over_this_in_hse06_ev": 0.18, "unpaired_electrons": 1}], "unpaired_electrons_tried_in_either_method": [1], "starts": {"HSE06": 2, "r²SCAN": 17}, "largest_force_ev_per_angstrom": 0.021, "relaxed_positions_of_atoms_that_moved_over_0.15_angstrom": {"O10": [4.13, 3.3, 9.71], "O12": [7.77, 1.82, 2.92], "O19": [7.41, 0.02, 6.22], "O24": [10.04, 2.52, 7.67], "O29": [4.79, 0.04, 5.94], "O31": [9.26, 11.27, 8.65], "O37": [9.09, 8.97, 10.45], "O38": [9.08, 0.94, 0.73], "O39": [6.52, 2.57, 7.96], "O40": [8.08, 8.42, 6.75], "O41": [6.7, 9.88, 9.07], "O44": [4.16, -0.08, 8.38], "O45": [7.17, 5.83, 5.78], "O53": [8.56, 4.53, 7.26], "O54": [7.9, 2.5, 5.71], "O57": [5.48, 7.84, 6.86], "O61": [0.39, 0.3, 10.12], "O68": [6.07, 5.17, 8.21], "Zr77": [6.08, 8.48, 10.45], "Zr82": [7.87, 0.11, 10.5], "Zr87": [11.07, 9.41, 10.56], "Zr92": [5.96, -1.06, 7.33], "Cu109": [8.22, 1.46, 7.39]}}, {"charge": "+1", "unpaired_electrons": 0, "carriers": "on or beside the defect", "lowest_of_the_charges_tried_at_fermi_levels": "above 2.21 eV and below 4.22 eV", "formation_energy_in_r2scan_ev": -1.21, "correction_included_in_hse06_ev": 0.22, "bonds_of_the_added_Cu": "O at 1.90, O at 1.94, O at 2.37 Å", "unpaired_electrons_tried_in_either_method": [0, 2], "starts": {"HSE06": 1, "r²SCAN": 17}, "largest_force_ev_per_angstrom": 0.022, "relaxed_positions_of_atoms_that_moved_over_0.15_angstrom": {"O29": [4.78, 0.01, 5.96], "O31": [9.44, 11.16, 8.8], "O39": [6.44, 2.54, 7.9], "O40": [8.09, 8.44, 6.76], "O41": [6.72, 9.86, 9.06], "O44": [4.16, -0.05, 8.42], "O45": [7.18, 5.84, 5.79], "O57": [5.49, 7.84, 6.85], "O60": [2.65, 7.64, 7.65], "O68": [6.06, 5.15, 8.21], "Zr92": [6.03, -1.06, 7.29], "Cu109": [7.93, 1.36, 7.99]}}, {"charge": "0", "unpaired_electrons": 1, "carriers": "on or beside the defect", "formation_energy_in_r2scan_ev": 2.63, "bonds_of_the_added_Cu": "O at 1.99, O at 2.17, Zr at 2.62 Å", "atoms_with_most_spin": [{"atom": "Cu109", "spin": 0.27}, {"atom": "Zr92", "spin": 0.18, "from_the_added_atom_angstrom": 2.6, "bonds": "O at 2.01, O at 2.08, O at 2.09, O at 2.12, O at 2.13, Cu at 2.62 Å"}, {"atom": "Zr82", "spin": 0.18, "from_the_added_atom_angstrom": 3.0, "bonds": "O at 2.02, O at 2.06, O at 2.11, O at 2.13, O at 2.16, O at 2.27 Å"}], "unpaired_electrons_tried_in_either_method": [1], "starts": {"HSE06": 1, "r²SCAN": 23}, "largest_force_ev_per_angstrom": 0.046, "relaxed_positions_of_atoms_that_moved_over_0.15_angstrom": {"O24": [10.04, 2.46, 7.73], "O31": [9.84, 10.79, 9.09], "O38": [9.06, 0.94, 0.78], "O41": [6.7, 9.86, 9.05], "O60": [3.03, 7.81, 7.38], "Zr82": [7.93, 0.01, 10.48], "Zr85": [0.68, 6.42, 8.66], "Cu109": [8.31, 1.5, 7.93]}}, {"charge": "−1", "unpaired_electrons": 0, "carriers": "on or beside the defect", "lowest_of_the_charges_tried_at_fermi_levels": "above 4.22 eV", "formation_energy_in_r2scan_ev": 5.6, "correction_included_in_hse06_ev": -0.09, "bonds_of_the_added_Cu": "O at 2.02, O at 2.22, Zr at 2.68, Zr at 2.68, Zr at 3.15 Å", "unpaired_electrons_tried_in_either_method": [0], "starts": {"HSE06": 1, "r²SCAN": 14}, "largest_force_ev_per_angstrom": 0.016, "relaxed_positions_of_atoms_that_moved_over_0.15_angstrom": {"O10": [4.24, 2.88, 9.89], "O31": [9.86, 10.8, 9.07], "O39": [5.83, 2.35, 7.69], "O62": [7.0, 1.93, 11.09], "O71": [7.94, 4.29, 10.27], "O72": [5.21, 4.66, 0.32], "Zr88": [6.13, 3.27, 9.63], "Cu109": [8.41, 1.55, 8.32]}}]}